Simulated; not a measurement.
{"formula": "Ba3LaAl2O8", "space_group": "P2/c", "property": "band gap and magnetic moments under pressure", "method": {"name": "r²SCAN, from cells of slightly less and more volume with the shape and atoms relaxed, at 0 K", "program": "dft", "known_error": "In our tests of r²SCAN on nine mostly stiff crystals without moments, the gap's dE/d ln V was on average 1.0 eV from the measured one and its dE/dP 7 meV per GPa, though a soft crystal's error per GPa can be many times that, and those tests say nothing of a magnet's slopes."}, "notes": ["The remaining notes are on the crystal's structure and ground state.", "Where the moments lie on non-metals, the gap in r²SCAN can be far narrower than a hybrid functional's.", "r²SCAN can choose the wrong magnetic order, or give one to a crystal that really has none."], "caution": "Some of these results are doubtful; see the notes after them.", "values": {"gap_slope_with_pressure_meV_per_GPa": 74.5, "gap_slope_with_log_volume_eV": -5.66, "least_direct_gap_slope_with_log_volume_eV": -5.18, "log_moment_slope_with_log_volume": 0.06, "hydrostatic_bulk_modulus_GPa": 76.0}, "structure": {"cell": {"a": 7.529, "b": 5.969, "c": 10.463, "beta": 94.73}, "sites": [["Ba", "2e", 0, 0.2185, 0.25], ["Ba", "4g", 0.3236, 0.2483, 0.5797], ["La", "2f", 0.5, 0.2524, 0.25], ["Al", "4g", 0.2222, 0.2515, 0.9131], ["O", "4g", 0.0057, 0.2067, 0.6369], ["O", "4g", 0.2583, 0.2564, 0.0817], ["O", "4g", 0.3119, 0.4995, 0.3556], ["O", "4g", 0.3447, 0.0251, 0.8565]], "relaxed_in": "r²SCAN", "starting_structure": "a calculated one from the Alexandria database"}, "ground_state": {"method": "r²SCAN", "program": "dft", "energy_above_hull_meV_per_atom": 87, "band_gap_eV": 1.42, "magnetic_order": "antiferromagnetic", "kind_of_order_is_decided_in_this_method": false}, "notes_on_the_results": {"notes": ["With 2% less and more volume (steps of 0.02 in ln V), and the shape and atoms relaxed, in the same magnetic order, the pressure changes by +1.65 and −1.39 GPa, which is a bulk modulus of 76.0 GPa. Each 1% of volume changes a by 0.31%, b by 0.41% and c by 0.24%, and the angles too.", "The r²SCAN gap changes by +110 meV when squeezed and by −117 meV when stretched, so dE/d ln V is −5.66 eV and dE/dP is 74.5 meV per GPa.", "The least direct gap changes by +101 meV when squeezed and by −106 meV when stretched, so its dE/d ln V is −5.18 eV and its dE/dP is 68.1 meV per GPa.", "The integral of the spin density's size, which is 0.08 μB per atom, changes by −0.13% when squeezed and by +0.11% when stretched, so d ln m/d ln V is 0.06.", "A small strain leads to a lower energy, so the structure may be unstable, and these results are for it with its symmetry kept.", "The remaining notes are on the crystal's structure and ground state.", "The crystal's relaxation began in space group P-3m1 with 14 atoms in the primitive cell, and didn't keep that symmetry.", "The magnetic order is undecided, since the lowest states are too close to rank with confidence.", "The gap depends on the order: in r²SCAN and on the same k-points, another state, with a net moment of 1.0 μB per formula unit, has a gap that is 0.11 eV narrower."]}, "run_times": {"this_property": ["r²SCAN relaxation in a fixed cell, 9 runs (56 atoms, 48 k-points, spin-polarised): from 2.6 min to 13 min (both of those: 5 steps) on 16 vCPUs (Intel Xeon), summing to 45 min.", "r²SCAN single point with band energies, 3 runs (56 atoms, 48 k-points, bands at 38 k-points, spin-polarised): 87 s to 4.0 min each on 16 vCPUs (Intel Xeon), summing to 8.0 min.", "Together these used 14 vCPU-hours."]}}